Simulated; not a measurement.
{"formula": "YThAl6", "space_group": "P-6m2", "property": "plasma frequency and Fermi velocity", "method": {"name": "r²SCAN", "program": "The DFT code and BoltzTraP2 26.3.1", "known_error": "In our tests on 28 metals, its plasma frequencies missed the measured ones by 13% in the median and were mostly too high, most of all in the magnets Fe and FeSn, at 1.7 and 2.6 times the measured."}, "notes": ["BoltzTraP2 interpolated the bands from 660 irreducible k-points. The sums over the Fermi surface are at 300 K, without spin–orbit coupling. The plasma frequency is Drude's, unscreened. All electrons are taken to have one mean free path λ, which isn't calculated. Correlations that make electrons heavier are left out."], "structure": {"cell": {"a": 6.43, "c": 4.589}, "sites": [["Y", "1a", 0, 0, 0], ["Th", "1d", "1/3", "2/3", 0.5], ["Al", "3j", 0.5268, 0.4732, 0], ["Al", "3k", 0.8095, 0.1905, 0.5]], "relaxed_in": "r²SCAN", "starting_structure": "a calculated one from the Alexandria database"}, "values": {"plasma_frequency_eV": 2.9, "rms_fermi_velocity_1e5_m_per_s": 6.21, "resistivity_times_mean_free_path_1e-16_ohm_m2": 38.3, "lowest_plasma_frequency_eV": 2.11, "highest_plasma_frequency_eV": 4.04, "resistivity_times_mean_free_path_along_best_axis_1e-16_ohm_m2": 22.3, "resistivity_times_mean_free_path_along_worst_axis_1e-16_ohm_m2": 60.0}, "ground_state": {"method": "r²SCAN", "program": "dft", "energy_above_hull_meV_per_atom": 0, "magnetic_order": "none"}, "notes_on_the_results": {"notes": ["The plasma frequency is 2.11 eV in the ab plane and 4.04 along c, with a root mean square of 2.90. On their own k-mesh, these sums have 0.17 states per eV and atom at the Fermi level.", "The resistivity times λ is 60.0 × 10⁻¹⁶ Ω m² in the ab plane and 22.3 along c, with a harmonic mean of 38.3."]}, "run_times": {"this_property": ["r²SCAN single point with band energies, 2 runs (8 atoms, 324 k-points): 18 s (bands at 48 k-points) and 22 s (bands at 112 k-points) on 4 vCPUs (Intel Xeon).", "r²SCAN single point with band energies, 5 runs (8 atoms, 324 k-points): from 17 s (bands at 264 k-points) to 35 s (bands at 660 k-points) on 16 vCPUs (Intel Xeon), summing to 2.1 min.", "BoltzTraP2, band interpolation and Boltzmann transport, 4 runs (8 atoms, 5 bands): from 4 s (48 irreducible k-points) to 8 s (660 irreducible k-points) on 4 vCPUs (Intel Xeon), summing to 21 s.", "Together these used 38 vCPU-minutes."]}}